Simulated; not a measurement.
{"formula": "La3Se2S", "space_group": "P-3m1", "property": "orbital make-up of the electronic states", "method": {"name": "r²SCAN+rVV10, with Löwdin's projections of the states", "program": "our DFT code", "known_error": "In our tests on 61 crystals, our DFT code and VASP agreed within 0.05 eV on a centre and 1 point on a share nine times in ten, but another choice of orbitals often changes a share by 10 to 60% of itself, and typically moves a centre by 0.1 eV, or by 0.3 for an early metal's d and 0.7 for a metal's p."}, "notes": ["Our DFT code projects the states on free atoms' orbitals, made orthogonal by Löwdin's method, and our own script averages over energy, so counts and shares are approximate.", "A shell's centre is the mean energy of the middle 80% of its filled states, over all its element's atoms, and its marks are the means around their 10% and 90% points. Its count includes its share of the bonds, so a formally empty shell has one too.", "Energies are from the Fermi level, and states are counted down to −12 eV, or −17 for La 5d, Se 4p and S 3p. A shell may have gaps between its marks, so its centre is a mean and needn't be a level. Weight in a distant band can pull a mark far out, and the centre too.", "Densities of states are of both spins, and are converged to about 5%, except beside narrow peaks and in dips. Those at the Fermi level are averaged over about 0.1 eV, so beside a steep edge they take in its tail.", "The rest of the states lies in shells that aren't named, such as most elements' outer s, or in no orbital, as between the atoms. Most metals' empty p shells aren't projected on, so their neighbours' counts and shares take in part of that weight.", "The d shell of La is wide enough to take in part of the neighbours' states, so its weight in the filled states and at the Fermi level can be too high.", "The f shell of La is empty in the free atom, so its count is mixed in from other states, and its weight in the filled states and at the Fermi level depends much on the projection.", "These states are calculated without spin–orbit coupling, which would split Se 4p."], "structure": {"cell": {"a": 4.251, "c": 10.393}, "sites": [["La", "1a", 0, 0, 0], ["La", "2d", "1/3", "2/3", 0.3446], ["Se", "2d", "1/3", "2/3", 0.829], ["S", "1b", 0, 0, 0.5]], "relaxed_in": "r²SCAN+rVV10", "starting_structure": "a calculated one from the Open Quantum Materials Database"}, "values": {"filled_shells": {"La 5d": {"electrons_per_atom": 2.1, "centre_eV": null, "lower_mark_eV": null, "upper_mark_eV": -0.3}, "La 4f": {"electrons_per_atom": 0.2, "centre_eV": -2.31, "lower_mark_eV": -4.8, "upper_mark_eV": -0.1}, "Se 4p": {"electrons_per_atom": 4.4, "centre_eV": -4.43, "lower_mark_eV": -5.3, "upper_mark_eV": -3.8}, "S 3p": {"electrons_per_atom": 4.5, "centre_eV": -4.71, "lower_mark_eV": -5.5, "upper_mark_eV": -4.0}}, "states_at_the_fermi_level_per_eV_per_atom": 0.6, "mean_states_per_eV_per_atom_in_ranges_from_the_fermi_level": {"−1.5 to 0 eV": 0.32, "−0.3 to 0 eV": 0.52, "0 to 0.3 eV": 0.64, "0 to 1.5 eV": 1.15}, "shares_at_the_fermi_level_percent": {"La 5d": 71, "La 4f": 18, "Se 4p": 4, "S 3p": 2, "the rest": 6}, "states_at_the_fermi_level_per_eV_per_atom_of_its_element": {"La 5d": 0.85, "La 4f": 0.22, "Se 4p": 0.069, "S 3p": 0.062}}, "ground_state": {"method": "r²SCAN+rVV10", "program": "our DFT code", "energy_above_hull_meV_per_atom": 3, "magnetic_order": "none"}, "notes_on_the_results": {"notes": ["Part of La 5d lies far down, among the s bands, which pull its lower mark down to −9.4 eV, and can pull its centre too, which comes out at −3.34 eV, so neither is given as a value.", "Within 1.5 eV of the Fermi level the density of states, per eV and atom and averaged over about 0.1 eV, is highest (4.53) at the upper end of that range. Within 1.5 eV of the Fermi level it is lowest (0.12) at the lower end of that range."]}, "run_times": {"this_property": ["Our DFT code, r²SCAN+rVV10 single point with density of states (6 atoms, 400 k-points, 2,268-point k-mesh for the density of states): 13 s on 16 vCPUs (AMD EPYC)."]}}